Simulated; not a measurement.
{"formula": "KPbPtBr6", "space_group": "P1", "property": "band gap", "method": {"name": "HSE06, without phonons or spin–orbit coupling", "program": "dft", "known_error": "In our one test on a magnet of a 4d or 5d metal HSE06's gap was about 2 eV wider than the measured one, and in 44 magnetic insulators of 3d metals it missed by 0.7 eV on average."}, "notes": ["Whether the gap is direct is judged in the zone of the magnetic cell, which is twice as large as the crystal's primitive cell and folds its bands.", "Spin–orbit coupling, which is left out, may narrow this gap.", "In our tests on 186 insulators with lead, it took 0.3 eV off the gap in the median, and up to 1.4.", "The remaining notes are on the crystal's structure and ground state.", "The magnetic orders were compared without spin–orbit coupling, which is strong on Pt, and can change which is lowest.", "r²SCAN+rVV10 can choose the wrong magnetic order, or give one to a crystal that really has none."], "structure": {"cell": {"a": 6.328, "b": 7.086, "c": 7.26, "alpha": 61.73, "beta": 69.66, "gamma": 79.57}, "sites": [["K", "1a", 0, 0, 0], ["Pb", "1a", 0.294, 0.3414, 0.2252], ["Pt", "1a", 0.1859, 0.6677, 0.6031], ["Br", "1a", 0.413, 0.3398, 0.6196], ["Br", "1a", 0.418, 0.7478, 0.7693], ["Br", "1a", 0.4524, 0.9216, 0.1821], ["Br", "1a", 0.9053, 0.4452, 0.0353], ["Br", "1a", 0.945, 0.5731, 0.456], ["Br", "1a", 0.9537, 0.9997, 0.5707]], "relaxed_in": "r²SCAN+rVV10", "starting_structure": "a calculated one from the Alexandria database"}, "values": {"band_gap_eV": 1.49, "gap_type": "indirect", "least_direct_gap_eV": 1.65, "band_gap_with_spin_orbit_eV": null, "sizes_of_the_largest_moments_within_atomic_spheres_μB": {"Pt": 0.51, "Br": 0.16}}, "ground_state": {"method": "r²SCAN+rVV10", "program": "dft", "energy_above_hull_meV_per_atom": 69, "band_gap_eV": 0.7, "band_gap_with_spin_orbit_eV": 0.66, "magnetic_order": "antiferromagnetic"}, "notes_on_the_results": {"notes": ["HSE06 with spin–orbit coupling isn't set up here for magnets. The change that the coupling makes in r²SCAN+rVV10 would leave a gap of 1.45 eV, but what it does to this partly filled shell there needn't hold in HSE06."]}, "run_times": {"this_property": ["HSE06 single point with band energies (18 atoms, 18 k-points, bands at 7 k-points, spin-polarised): 96 s on 32 vCPUs (Intel Xeon)."]}}